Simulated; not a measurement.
{"series": "CH3CHNH*, on the clean faces of conductors", "what_changes": "the face", "about": "These values are gathered from the members' own records, and the series may have further members that aren't given here. A pair of members is compared in the methods that have both. The methods disagree on it if two put it in opposite orders, each by more than any stated margin, and it's otherwise too close to tell if one is within that margin. Signs are counted likewise. A percentage is null where the mean size is within the margin. Agreement between methods doesn't show that they're right.", "quantities": [{"quantity": "the energy of CH3CHNH(g) → CH3CHNH*, in eV", "methods_and_checks": ["Plane-wave PAW DFT. rev-vdW-DF2 made the structures and vibrations, from starts that learned potentials proposed, and r²SCAN+rVV10, optB88-vdW and RPBE are single points on those structures. optB88-vdW is close kin to rev-vdW-DF2, so their agreement shows little, and RPBE has no dispersion, so it binds large fragments too weakly. A star marks what is adsorbed. Each fragment is alone in its cell on a clean face, where a film that grows is crowded and rough. Energies are electronic, with no zero-point energy unless they say so. Against 9 binding energies of H, O and small molecules on Ru, Rh and Ir, derived from measurements, the mean absolute error was 0.33 eV (29% of the mean size) in rev-vdW-DF2, 0.49 (43%) in r²SCAN+rVV10, 0.33 (29%) in optB88-vdW and 0.29 (25%) in RPBE. In rev-vdW-DF2, all of them were too strong. RPBE's error is mostly that of NH₃ and two alkanes, which it binds too weakly or not at all. In rev-vdW-DF2, 7 differences between them of over 0.2 eV (0.61 on average) were 25% off, and 100% had the right sign. So rev-vdW-DF2 missed our pass mark (0.2 eV and 25%, with differences under 50% off and 85% right in sign). Trends between faces are barely tested. No measured case had a halogen, a precursor or a large ligand, or was on Mo or a compound."], "members": [{"member": "Pt(111)", "rev-vdW-DF2": -1.49, "r²SCAN+rVV10": -1.85, "optB88-vdW": -1.41, "RPBE": -0.33}, {"member": "Rh(111)", "rev-vdW-DF2": -1.63, "r²SCAN+rVV10": -1.88, "optB88-vdW": -1.58, "RPBE": -0.51}], "agreement": {"margin": 0.05, "all methods but RPBE": {"on_each_member's_sign": {"agree": 2, "disagree": 0}, "on_each_pair's_order": {"agree": 0, "disagree": 0, "too_close_to_tell": 1}}, "all methods": {"on_each_member's_sign": {"agree": 2, "disagree": 0}, "on_each_pair's_order": {"agree": 0, "disagree": 0, "too_close_to_tell": 1}}, "r²SCAN+rVV10 against rev-vdW-DF2": {"on_each_member's_sign": {"agree": 2, "disagree": 0}, "on_each_pair's_order": {"agree": 0, "disagree": 0, "too_close_to_tell": 1}, "mean_difference": -0.305, "mean_absolute_difference_as_percent_of_the_mean_size": 19.6, "mean_absolute_difference_in_changes_between_members_as_percent_of_their_mean_size": 78.6}, "optB88-vdW against rev-vdW-DF2": {"on_each_member's_sign": {"agree": 2, "disagree": 0}, "on_each_pair's_order": {"agree": 1, "disagree": 0}, "mean_difference": 0.065, "mean_absolute_difference_as_percent_of_the_mean_size": 4.2, "mean_absolute_difference_in_changes_between_members_as_percent_of_their_mean_size": 21.4}, "RPBE against rev-vdW-DF2": {"on_each_member's_sign": {"agree": 2, "disagree": 0}, "on_each_pair's_order": {"agree": 1, "disagree": 0}, "mean_difference": 1.14, "mean_absolute_difference_as_percent_of_the_mean_size": 73.1, "mean_absolute_difference_in_changes_between_members_as_percent_of_their_mean_size": 28.6}}}]}